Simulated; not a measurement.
{"formula": "Cs2GdScSe4", "space_group": "P-3m1", "property": "effective masses", "method": {"name": "r²SCAN+rVV10 without spin–orbit coupling or phonons, as the bare bands' conductivity masses, averaged over each edge's carriers at 300 K", "program": "The DFT code and BoltzTraP2 26.3.1", "known_error": "We have no test on magnets, whose masses depend strongly on the functional."}, "notes": ["A carrier's mass is the harmonic mean over directions.", "The distance to the next band is the least at one k-point, among the states within 0.1 eV of the edge.", "The masses are averaged over magnetic domains.", "Spin–orbit coupling on its heavy atoms can change the masses markedly.", "Spin–orbit coupling splits a degenerate valence top, and can make the holes' density-of-states mass lighter.", "The moments are held in their order, which a real crystal may have lost at 300 K. Another order, even of nearly the same energy, can halve or double a heavy mass.", "The remaining notes are on the crystal's structure and ground state.", "The gap in r²SCAN+rVV10 is typically 20 to 30% too narrow, by our tests.", "r²SCAN+rVV10 can choose the wrong magnetic order, or give one to a crystal that really has none."], "structure": {"cell": {"a": 4.135, "c": 16.535}, "sites": [["Cs", "2d", "1/3", "2/3", 0.2555], ["Gd", "1a", 0, 0, 0], ["Sc", "1b", 0, 0, 0.5], ["Se", "2d", "1/3", "2/3", 0.586], ["Se", "2d", "1/3", "2/3", 0.9022]], "relaxed_in": "r²SCAN+rVV10", "starting_structure": "a calculated one from the Open Quantum Materials Database"}, "values": {"electron_mass_mₑ": 0.7, "electron_masses_by_direction_mₑ": {"in the ab plane": 0.64, "along c": 0.89}, "electron_density_of_states_mass_mₑ": 1.5, "effective_density_of_conduction_states_at_300_K_per_cm3": 4.4e+19, "distance_to_the_next_conduction_band_of_its_spin_eV": 0.0, "hole_mass_mₑ": 0.95, "hole_masses_by_direction_mₑ": {"in the ab plane": 0.64, "along c": 18}, "hole_density_of_states_mass_mₑ": 2.6, "effective_density_of_valence_states_at_300_K_per_cm3": 1e+20, "distance_to_the_next_valence_band_of_its_spin_eV": 0.0}, "ground_state": {"method": "r²SCAN+rVV10", "program": "dft", "energy_above_hull_meV_per_atom": 13, "magnetic_order": "antiferromagnetic"}, "notes_on_the_results": {"notes": ["Two bands of one spin meet at the valence top, to within 5 meV.", "The magnetic cell is twice as large as the crystal's primitive cell. That folds the bands, so the next band can be the same one, brought from another wavevector."]}, "run_times": {"this_property": ["r²SCAN+rVV10 single point with band energies, 7 runs (16 atoms, 150 k-points, spin-polarised): from 26 s (bands at 39 k-points) to 2.8 min (bands at 320 k-points) on 16 vCPUs, summing to 12 min.", "BoltzTraP2, band interpolation and Boltzmann transport (16 atoms, 18 bands, 768 irreducible k-points): 17 s on 4 vCPUs (AMD EPYC).", "Together these used 3.3 vCPU-hours."]}}